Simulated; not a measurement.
{"formula": "Cu8Si", "space_group": "I4/mmm", "property": "relaxed structure and formation energy", "method": {"name": "r²SCAN", "program": "dft", "known_error": "On alloys and other crystals with few anions or none in our tests, it missed measured formation enthalpies by 0.05 eV per atom and volumes by 1.5% on average. Its competing phases and elements may have used one too. Put on one zero, their energies agreed within 0.13 meV per atom in nine of ten, but about one magnetic run in fifty ended in another state."}, "notes": ["A learned potential took the relaxation's first steps, and DFT finished it. No distortion of lower symmetry was looked for, except any that an order of spins or orbitals brings, so the crystal may be unstable against one.", "The hull is built from a list of measured and predicted phases of these elements, in the same method. Most of those were relaxed by a learned potential and then loosely by DFT, which in a few left the potential's cell as it was.", "In our tests the cohesive energies of 22 transition metals missed by 0.4 eV per atom on average, and a compound carries its elements' errors in proportion.", "The states at the Fermi level are averaged over about 0.1 eV.", "A label such as Cu1 counts that element's sites, in the structure's order.", "The formation energy is relative to fcc Cu and diamond Si.", "Our list of phases has no other structure of this formula, so none was compared."], "structure": {"cell": {"a": 7.544, "c": 3.642}, "sites": [["Cu", "8h", 0.335, 0.335, 0], ["Cu", "8i", 0.3321, 0, 0], ["Si", "2a", 0, 0, 0]], "relaxed_in": "r²SCAN", "before_relaxation": {"source": "a calculated one from the Alexandria database", "space_group": "I4/mmm", "cell": {"a": 7.617, "c": 3.717}, "sites": [["Cu", "8h", 0.3349, 0.3349, 0], ["Cu", "8i", 0.3317, 0, 0], ["Si", "2a", 0, 0, 0]]}}, "values": {"formation_energy_eV_per_atom": -0.029, "energy_above_hull_meV_per_atom": 16, "cohesive_energy_eV_per_atom": 4.01, "band_gap_eV": 0.0, "states_at_fermi_level_per_eV_per_atom": 0.28, "unenhanced_sommerfeld_coefficient_mJ_per_K2_per_mol_of_atoms": 0.67, "density_g_per_cm3": 8.6, "volume_Å3_per_atom": 11.51, "magnetic_order": "none", "dimensions_of_bonding": 3, "is_polar": false, "nearest_neighbours_Å": {"Cu–Cu": 2.49, "Cu–Si": 2.5}, "neighbours": {"Cu1": "10 Cu at 2.49 to 2.57 Å and 2 Si at 2.53 Å [cuboctahedron]", "Cu2": "1 Si at 2.50 Å and 11 Cu (3 at 2.53, 4 at 2.54 and 4 at 2.55 Å) [cuboctahedron]", "Si": "12 Cu (4 at 2.50 and 8 at 2.53 Å) [cuboctahedron]"}, "shortest_distances_of_other_pairs_Å": {"Si–Si": 3.64}, "lowest_mixture_of_other_formulas": [{"formula": "Cu4Si", "space_group": "P2_13", "share_of_atoms": 0.556, "formation_energy_eV_per_atom": -0.081, "structure_is_from": "our own calculations"}, {"formula": "Cu", "share_of_atoms": 0.444}], "energy_above_that_mixture_meV_per_atom": 16}, "notes_on_the_results": {"notes": ["The relaxed crystal is itself among the listed phases, one from Alexandria.", "No lower state came from starting with parallel spins."]}, "run_times": {"relaxation_and_ground_state": ["The learned potential PET-MAD, first guess at the structure, which DFT may not use (9 atoms): 13 s on 4 vCPUs (AMD EPYC).", "r²SCAN single point, 5 runs (9 atoms): from 7 s (320 k-points, light settings) to 41 s (1,029 k-points) on 4 vCPUs, summing to 94 s.", "r²SCAN relaxation (9 atoms, 360 k-points, 6 steps): 41 s on 4 vCPUs (Intel Xeon).", "r²SCAN relaxation (9 atoms, 1,029 k-points, 4 steps): 11 s on 16 vCPUs (AMD EPYC).", "r²SCAN single point with band energies (9 atoms, 648 k-points, bands at 229 k-points): 11 s on 16 vCPUs (AMD EPYC).", "Together these used 16 vCPU-minutes."]}}